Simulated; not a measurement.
{"material": "amorphous SiO₂/largely crystalline HfO₂ with an oxide layer of 50% Pr and 50% Ti, at 3.6×10¹⁴ cations/cm²", "family": "thinner and thicker dipole layers between amorphous silica and largely crystalline hafnia", "design": {"dopant": "Pr", "codopant": "Ti", "share": 50, "cations": 4}, "added_cations_1e14_per_cm2": {"Pr": 1.81, "Ti": 1.81}, "method": "Learned potentials made this structure. NEP89 quenched the two films, and PET-MAD relaxed them, and then, with every mass set to 25 u, melted the middle of the stack at 5000 K, held it at 3200 K for 4.5 ps, cooled it to 1400 K in 9 ps and then to 100 K, and relaxed it. r²SCAN in our DFT code at 500 eV (PAW, Γ point, dipole correction) then relaxed it for up to 12 steps, towards 0.12 eV/Å. Atoms tagged 0 stayed where the potentials put them, and those tagged 2 moved as one body. The undoped stacks' and crystalline oxides' values were calculated beforehand in our DFT code, with the same PAW files. A threshold shift is the vacuum step of a blank, which is the same stack with a layer of HfO₂, less this stack's. The learned potential is poor for open 4f shells, so it melted La in place of Pr, and only the DFT relaxation tells the two apart. There Pr is trivalent, with its 4f electrons held in the core, so their levels are left out of the gap. The blank's layer has as many cations as this one. What HSE06 adds to the blank is taken from a blank with eight. No cell was tested for whether bonds still join the silica to the hafnia.", "check_against_measurements": "At this dose the method failed its check. With La, Al and Y, mean shifts from the blank were 0.165 V off, where predicting no shift gives 0.166, though the three came out in the measured order. From the stack with no layer, which wasn't the check's zero, they were 0.05 V off. The measured values were interpolated or scaled from other doses, and the other elements and quantities are unchecked at this one. No measured shift was compared for Pr. Measured with Ti alone, in other stacks: about +0.25 V for 1 nm of its oxide (Maeng et al., Applied Physics Letters 96, 082905, 2010).", "limits": "There is no silicon channel, gate metal or fixed charge, and the layer was put at the interface by hand. The potentials have no explicit long-range electrostatics. PET-MAD's energies favour large dipoles more than r²SCAN's do, so it probably exaggerates differences between layers. The slab's free faces can set its gap. The melt's height is fixed by an assumed volume for each oxide, which the added thickness mostly repeats.", "note": "This is one small glass. Its step scatters from glass to glass by 0.6 to 1.2 V, depending on the layer, so only the mean of many is a prediction. A state's shares are as our DFT code divides it among the atoms, and another division would give other shares.", "caution": "Some of these results are doubtful; see the notes after them.", "zero_of_the_shifts": "The blank only adds HfO₂ to HfO₂, which should shift nothing, yet its vacuum step lies 0.21 ± 0.05 V from that of the stack with no layer, for an unknown cause. So the zero of these shifts is unsure by about that much, and those from the blank were mostly more negative than the measured ones.", "threshold_shift_of_all_cells_V": {"mean": -0.266, "standard_error": 0.067, "cells": 128, "mean_from_the_stack_with_no_layer": -0.053}, "r2SCAN": {"vacuum_step_hafnia_less_silica_eV": -1.487, "slab_gap_eV": 3.944, "highest_filled_state_shares": {"Si": 0.01, "O": 0.95, "Hf": 0.03, "Ti": 0.0, "Pr": 0.0}, "lowest_empty_state_shares": {"Si": 0.0, "O": 0.22, "Hf": 0.05, "Ti": 0.72, "Pr": 0.01}, "threshold_shift_V": -0.091, "largest_force_left_eV_per_angstrom": 0.07, "dopants": {"Pr": {"effective_coordination_number": 5.58, "oxygen_bond_angstrom": 2.407, "share_of_its_oxygens_on_Si": 0.17, "share_of_its_oxygens_on_Hf": 0.92}, "Ti": {"effective_coordination_number": 5.22, "oxygen_bond_angstrom": 1.923, "share_of_its_oxygens_on_Si": 0.1, "share_of_its_oxygens_on_Hf": 0.8}}, "Si_O_Si_bridges": 42, "oxygens_on_one_Si": 12, "O_O_bonds": 0}, "structure_from_the_learned_potentials": {"cell_angstrom": [10.5, 10.5, 28.0], "elements": "Si O O O O Si O Si O O O O O O O O Si O O O O Si Si O Si Si Si Si O O O O O O O O O Si O O O Si Si O O O Si O Si Si Si Si O O Si O O O O O O O Si Si O O Si Si O Si O O O O O O O Hf O O O O O O Hf Hf Hf Hf Hf Hf Hf O O Hf Hf Hf Hf Hf Hf Hf Hf Hf Hf O O O O O Hf O O O Hf O O Hf O O O O O O O O O O O O O Hf O O Hf O O O O O Hf O O O O O O Ti O Pr Ti Pr O O O O O", "tags": "00000110011001011111111110001000100000011011111001110100100101001111111022111212111212111222212111111221221221112122111222122212221122221112211211111111111", "positions_angstrom": [[9.438, 1.567, 7.379], [3.667, 6.087, 7.538], [10.252, 8.343, 5.758], [7.912, 2.169, 7.531], [0.241, 3.894, 8.66], [9.426, 9.617, 11.608], [3.274, 3.49, 16.806], [0.986, 3.529, 7.286], [6.335, 0.138, 7.293], [6.767, 5.615, 11.488], [5.514, 0.454, 11.554], [3.45, 8.221, 9.061], [4.907, 9.695, 5.401], [1.52, 2.241, 10.632], [9.073, 8.654, 8.257], [2.655, 4.583, 11.251], [1.455, 5.307, 12.141], [6.497, 2.958, 11.463], [0.196, 5.191, 11.078], [4.098, 2.473, 10.4], [6.767, 9.882, 13.722], [6.291, 6.987, 10.774], [8.754, 4.806, 13.988], [1.612, 6.881, 12.612], [9.912, 4.828, 9.702], [6.342, 1.71, 7.648], [2.511, 9.424, 8.471], [1.383, 8.343, 5.962], [1.5, 9.638, 14.257], [2.467, 2.821, 7.409], [5.47, 8.047, 7.342], [5.261, 2.635, 6.832], [8.597, 4.017, 12.59], [9.355, 0.16, 6.598], [1.267, 4.969, 6.612], [10.402, 2.577, 6.523], [9.43, 6.233, 8.998], [3.481, 10.419, 5.813], [10.253, 1.352, 8.772], [1.798, 10.324, 9.583], [5.218, 6.549, 9.646], [2.72, 5.62, 6.292], [1.104, 0.431, 15.09], [8.494, 4.089, 10.051], [6.131, 1.684, 9.235], [7.182, 6.651, 17.866], [2.842, 2.951, 11.286], [7.583, 8.795, 6.013], [6.082, 9.27, 6.478], [5.559, 1.871, 10.707], [6.477, 9.76, 12.101], [9.006, 7.683, 9.5], [2.229, 6.995, 5.528], [10.337, 0.378, 11.222], [9.071, 9.065, 6.669], [2.196, 9.582, 5.243], [1.46, 4.429, 13.518], [1.453, 8.596, 7.568], [3.56, 4.339, 5.625], [7.475, 7.648, 9.946], [3.37, 10.364, 7.453], [9.862, 8.312, 10.73], [4.518, 7.212, 8.35], [3.714, 2.834, 6.312], [9.197, 3.669, 15.059], [5.842, 8.22, 11.822], [9.434, 2.291, 15.82], [7.556, 4.173, 11.375], [1.985, 1.811, 15.144], [0.731, 0.978, 10.015], [10.033, 1.015, 14.813], [3.457, 1.497, 5.382], [0.184, 9.747, 20.731], [3.689, 1.973, 20.939], [3.207, 2.49, 12.783], [5.719, 0.563, 18.599], [3.78, 8.547, 17.058], [7.187, 0.501, 22.32], [5.469, 8.561, 19.008], [7.183, 9.747, 20.732], [3.724, 6.095, 17.16], [7.536, 9.353, 16.773], [1.718, 5.694, 18.618], [5.435, 6.908, 22.75], [0.326, 9.966, 18.647], [3.687, 0.499, 22.318], [8.325, 10.003, 14.987], [7.452, 10.087, 18.688], [3.043, 3.549, 14.424], [1.936, 8.338, 21.215], [8.936, 3.091, 21.235], [8.934, 4.465, 22.704], [1.937, 1.651, 22.755], [0.344, 7.722, 14.023], [5.436, 8.338, 21.215], [2.042, 7.325, 17.482], [2.06, 1.894, 17.366], [6.956, 4.785, 18.676], [8.901, 7.523, 17.246], [3.581, 4.621, 18.561], [3.873, 9.987, 18.579], [7.185, 5.757, 22.33], [3.685, 5.758, 22.329], [5.206, 5.878, 19.024], [8.935, 6.907, 22.75], [5.434, 9.712, 22.682], [5.632, 6.961, 15.764], [1.934, 4.465, 22.704], [5.437, 3.09, 21.236], [2.017, 0.6, 18.952], [8.827, 8.5, 19.088], [8.039, 1.453, 16.044], [0.185, 5.757, 22.328], [4.007, 5.46, 14.314], [3.684, 4.498, 20.75], [0.186, 0.501, 22.318], [0.256, 8.294, 17.525], [7.246, 5.309, 14.314], [9.534, 9.251, 13.178], [0.185, 4.499, 20.748], [5.435, 4.466, 22.704], [7.186, 4.5, 20.749], [2.149, 8.581, 19.107], [0.186, 1.976, 20.94], [8.938, 9.71, 22.683], [1.934, 6.907, 22.748], [1.898, 3.235, 19.018], [3.686, 7.221, 20.933], [0.185, 7.221, 20.932], [8.936, 8.336, 21.215], [0.949, 0.172, 16.707], [9.736, 5.728, 17.438], [1.938, 3.09, 21.235], [8.937, 1.65, 22.757], [7.185, 7.22, 20.932], [7.188, 1.975, 20.941], [3.716, 0.81, 17.035], [8.752, 3.685, 19.079], [0.07, 4.336, 18.533], [5.439, 1.65, 22.757], [1.937, 9.712, 22.683], [5.384, 3.369, 19.012], [9.15, 0.573, 18.644], [3.681, 9.746, 20.73], [1.695, 7.218, 15.456], [5.715, 5.036, 15.175], [9.316, 8.302, 15.394], [5.642, 2.093, 16.774], [5.284, 7.19, 17.643], [3.802, 7.673, 14.551], [7.874, 9.977, 11.315], [6.418, 4.32, 16.785], [9.723, 6.079, 13.928], [5.097, 3.27, 14.793], [0.005, 2.731, 17.027]]}, "structure_after_r2SCAN": {"cell_angstrom": [10.5, 10.5, 28.0], "elements": "Si O O O O Si O Si O O O O O O O O Si O O O O Si Si O Si Si Si Si O O O O O O O O O Si O O O Si Si O O O Si O Si Si Si Si O O Si O O O O O O O Si Si O O Si Si O Si O O O O O O O Hf O O O O O O Hf Hf Hf Hf Hf Hf Hf O O Hf Hf Hf Hf Hf Hf Hf Hf Hf Hf O O O O O Hf O O O Hf O O Hf O O O O O O O O O O O O O Hf O O Hf O O O O O Hf O O O O O O Ti O Pr Ti Pr O O O O O", "tags": "00000110011001011111111110001000100000011011111001110100100101001111111022111212111212111222212111111221221221112122111222122212221122221112211211111111111", "positions_angstrom": [[9.438, 1.567, 7.379], [3.667, 6.087, 7.538], [10.252, 8.343, 5.758], [7.912, 2.169, 7.531], [0.241, 3.894, 8.66], [9.256, 9.555, 11.627], [2.884, 3.156, 16.801], [0.986, 3.529, 7.286], [6.335, 0.138, 7.293], [6.781, 5.622, 11.457], [5.367, 0.432, 11.477], [3.45, 8.221, 9.061], [4.907, 9.695, 5.401], [1.356, 2.183, 10.674], [9.073, 8.654, 8.257], [2.524, 4.468, 11.349], [1.268, 5.118, 12.204], [6.288, 3.004, 11.37], [0.057, 5.104, 11.096], [3.927, 2.406, 10.363], [6.488, 9.786, 13.657], [6.25, 6.953, 10.71], [8.447, 4.522, 13.947], [1.423, 6.667, 12.764], [9.843, 4.795, 9.675], [6.342, 1.71, 7.648], [2.511, 9.424, 8.471], [1.383, 8.343, 5.962], [1.167, 9.332, 14.282], [2.467, 2.821, 7.409], [5.47, 8.047, 7.342], [5.261, 2.635, 6.832], [8.426, 3.808, 12.511], [9.355, 0.16, 6.598], [1.267, 4.969, 6.612], [10.402, 2.577, 6.523], [9.43, 6.233, 8.998], [3.481, 10.419, 5.813], [10.253, 1.352, 8.772], [1.765, 10.29, 9.596], [5.177, 6.462, 9.612], [2.72, 5.62, 6.292], [0.717, 0.13, 15.082], [8.403, 4.064, 9.966], [6.047, 1.677, 9.211], [6.715, 6.352, 17.883], [2.697, 2.838, 11.306], [7.583, 8.795, 6.013], [6.082, 9.27, 6.478], [5.406, 1.855, 10.65], [6.304, 9.721, 12.026], [8.941, 7.661, 9.477], [2.229, 6.995, 5.528], [10.233, 0.263, 11.224], [9.071, 9.065, 6.669], [2.196, 9.582, 5.243], [1.168, 4.152, 13.512], [1.453, 8.596, 7.568], [3.56, 4.339, 5.625], [7.387, 7.633, 9.828], [3.37, 10.364, 7.453], [9.717, 8.241, 10.779], [4.518, 7.212, 8.35], [3.714, 2.834, 6.312], [8.858, 3.366, 15.005], [5.745, 8.183, 11.703], [9.021, 2.002, 15.801], [7.444, 4.122, 11.279], [1.592, 1.504, 15.121], [0.647, 0.894, 10.04], [9.639, 0.726, 14.819], [3.457, 1.497, 5.382], [-0.303, 9.387, 20.703], [3.201, 1.613, 20.912], [3.026, 2.263, 12.77], [5.261, 0.206, 18.601], [3.288, 8.221, 17.021], [6.7, 0.141, 22.292], [4.978, 8.214, 18.982], [6.696, 9.387, 20.705], [3.238, 5.784, 17.139], [7.095, 9.047, 16.728], [1.243, 5.352, 18.602], [4.948, 6.548, 22.723], [-0.137, 9.654, 18.632], [3.199, 0.14, 22.291], [7.948, 9.755, 14.988], [6.985, 9.728, 18.664], [2.715, 3.227, 14.44], [1.448, 7.978, 21.188], [8.449, 2.732, 21.208], [8.446, 4.106, 22.677], [1.449, 1.291, 22.727], [-0.063, 7.481, 14.017], [4.948, 7.978, 21.188], [1.549, 7.0, 17.499], [1.64, 1.573, 17.355], [6.513, 4.487, 18.663], [8.422, 7.208, 17.203], [3.11, 4.301, 18.54], [3.412, 9.654, 18.551], [6.697, 5.398, 22.302], [3.198, 5.398, 22.302], [4.739, 5.534, 19.0], [8.447, 6.547, 22.723], [4.947, 9.352, 22.655], [5.223, 6.627, 15.763], [1.446, 4.106, 22.676], [4.949, 2.73, 21.208], [1.556, 0.279, 18.935], [8.327, 8.142, 19.066], [7.614, 1.194, 16.04], [-0.302, 5.397, 22.301], [3.663, 5.102, 14.315], [3.196, 4.138, 20.723], [-0.301, 0.141, 22.291], [-0.239, 7.976, 17.536], [6.918, 4.981, 14.261], [9.241, 9.1, 13.183], [-0.303, 4.139, 20.721], [4.948, 4.106, 22.676], [6.698, 4.14, 20.722], [1.666, 8.259, 19.092], [-0.302, 1.616, 20.912], [8.451, 9.35, 22.656], [1.447, 6.547, 22.721], [1.44, 2.901, 18.996], [3.198, 6.861, 20.906], [-0.303, 6.861, 20.904], [8.448, 7.977, 21.188], [0.53, -0.153, 16.688], [9.238, 5.404, 17.453], [1.45, 2.73, 21.208], [8.449, 1.29, 22.73], [6.698, 6.861, 20.905], [6.7, 1.616, 20.913], [3.291, 0.496, 17.029], [8.283, 3.338, 19.061], [-0.406, 3.997, 18.515], [4.951, 1.29, 22.73], [1.449, 9.353, 22.656], [4.932, 3.035, 18.97], [8.676, 0.229, 18.62], [3.193, 9.386, 20.703], [1.176, 6.915, 15.501], [5.38, 4.7, 15.132], [8.895, 8.011, 15.355], [5.226, 1.814, 16.837], [4.814, 6.85, 17.612], [3.274, 7.312, 14.616], [7.73, 9.985, 11.296], [6.048, 4.026, 16.768], [9.396, 5.808, 13.918], [4.756, 2.936, 14.815], [-0.419, 2.419, 17.012]]}, "notes_on_the_results": {"known_limit": "Where our DFT code holds a lanthanide's 4f shell in the core, it uses pslibrary's PAW files with an added f projector. That projector was set by agreement with VASP, so a repeat in VASP isn't wholly independent. "}, "run_times": ["melt and quench of 2 cells with the learned potential PET-MAD, 64 runs (155 atoms): 2,982 to 7,378 s each on 4 vCPUs (AMD EPYC, Intel Xeon).", "r²SCAN relaxation in our DFT code, 128 runs (155 atoms): 131 to 1,157 s each on 16 vCPUs (AMD EPYC, Intel Xeon).", "HSE06 single point in our DFT code, 4 runs (155 atoms): 582 to 663 s each on 16 vCPUs (AMD EPYC)."]}